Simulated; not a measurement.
{"formula": "SnSeS", "space_group": "P6_3mc", "property": "orbital make-up of the electronic states", "method": {"name": "r²SCAN+rVV10, with Löwdin's projections of the states", "program": "our DFT code", "known_error": "In our tests on 61 crystals, our DFT code and VASP agreed within 0.05 eV on a centre and 1 point on a share nine times in ten, but another choice of orbitals often changes a share by 10 to 60% of itself, and typically moves a centre by 0.1 eV, or by 0.3 for an early metal's d and 0.7 for a metal's p."}, "notes": ["Our DFT code projects the states on free atoms' orbitals, made orthogonal by Löwdin's method, and our own script averages over energy, so counts and shares are approximate.", "A shell's centre is the mean energy of the middle 80% of its filled states, over all its element's atoms, and its marks are the means around their 10% and 90% points. Its count includes its share of the bonds, so a formally empty shell has one too.", "Energies are from the valence-band top, and states are counted down to −17 eV. A shell may have gaps between its marks, so its centre is a mean and needn't be a level. Weight in a distant band can pull a mark far out, and the centre too.", "The shares of the highest filled and the lowest empty state are means over any states that are degenerate with them. Those within 0.3 eV can differ, since a flatter band nearby can outweigh that state.", "The rest of the states lies in shells that aren't named, such as most elements' outer s, or in no orbital, as between the atoms.", "These states are calculated without spin–orbit coupling, which would split Se 4p and Sn 5p.", "The remaining notes are on the crystal's structure and ground state.", "With spin–orbit coupling a gap in r²SCAN+rVV10 is usually too narrow, so it needn't be nearer the real one than the gap without."], "caution": "The crystal's structure or ground state is in some doubt; see the notes after the results.", "structure": {"cell": {"a": 3.745, "c": 12.155}, "sites": [["Sn", "2b", "1/3", "2/3", 0], ["Se", "2a", 0, 0, 0.131], ["S", "2b", "1/3", "2/3", 0.3809]], "relaxed_in": "r²SCAN+rVV10", "starting_structure": "a calculated one from the Open Quantum Materials Database"}, "values": {"filled_shells": {"Sn 5s": {"electrons_per_atom": 1.2, "centre_eV": -7.52, "lower_mark_eV": -13.4, "upper_mark_eV": -5.3}, "Sn 5p": {"electrons_per_atom": 2.0, "centre_eV": null, "lower_mark_eV": null, "upper_mark_eV": -1.8}, "Se 4p": {"electrons_per_atom": 4.4, "centre_eV": -1.84, "lower_mark_eV": -5.2, "upper_mark_eV": -0.3}, "S 3p": {"electrons_per_atom": 4.5, "centre_eV": -2.23, "lower_mark_eV": -5.4, "upper_mark_eV": -0.5}}, "shares_within_0.3_eV_of_the_valence_band_top_percent": {"Se 4p": 64, "S 3p": 31, "Sn 5p": 2, "the rest": 2}, "shares_within_0.3_eV_of_the_conduction_band_bottom_percent": {"Sn 5s": 37, "S 3p": 28, "Se 4p": 27, "Sn 5p": 1, "the rest": 7}, "shares_of_the_highest_filled_state_percent": {"Se 4p": 76, "S 3p": 19, "Sn 5p": 3, "the rest": 2}, "shares_of_the_lowest_empty_state_percent": {"Sn 5s": 38, "S 3p": 28, "Se 4p": 26, "Sn 5p": 1, "the rest": 8}}, "ground_state": {"method": "r²SCAN+rVV10", "program": "our DFT code", "energy_above_hull_meV_per_atom": 13, "magnetic_order": "none"}, "notes_on_the_results": {"notes": ["Part of Sn 5p lies far down, among the s bands, which pull its lower mark down to −12.8 eV, and can pull its centre too, which comes out at −5.39 eV, so neither is given as a value.", "The remaining notes are on the crystal's structure and ground state.", "The crystal's relaxation began in space group Cmc2_1 with 6 atoms in the primitive cell, and ended within 0.03 Å of the higher symmetry of space group P6_3mc.", "Another structure of this formula, one from OQMD in space group Pmn2_1, lies 8 meV per atom below the crystal.", "At its size, the gap in r²SCAN+rVV10 is typically 20 to 40% too narrow, by our tests, and can be under half the real one."]}, "run_times": {"this_property": ["Our DFT code, r²SCAN+rVV10 single point with density of states (6 atoms, 192 k-points, 1,445-point k-mesh for the density of states): 9 s on 16 vCPUs (AMD EPYC)."]}}